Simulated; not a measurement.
{"formula": "C20H14Co", "space_group": "P-1", "property": "refractive index and optical absorption", "method": {"name": "r²SCAN+rVV10 by independent particles, moved to HSE06's gap, without excitons, local fields, phonons or spin–orbit coupling", "program": "dft", "known_error": "We have no test on magnets, and in our tests on 54 other crystals with direct gaps over 1.2 eV, it missed the refractive index measured below the gap by 3% on average."}, "notes": ["HSE06 can open a false gap in a magnetic chalcogenide, pnictide or intermetallic compound of V, Cr, Fe, Co or Ni that is really a metal, or make a real gap far too wide: in one of our tests three times the measured one.", "The onsets share the error of HSE06's gap. In our tests on 44 magnetic insulators of 3d metals, HSE06 missed the measured gap, mostly an edge of absorption, by 0.7 eV on average, and was usually too wide.", "The remaining notes are on the crystal's structure and ground state.", "Without a U, the gap in r²SCAN+rVV10 of a compound with moments on an open d shell can be several times too narrow.", "r²SCAN+rVV10 can choose the wrong magnetic order, or give one to a crystal that really has none."], "caution": "Some of these results are doubtful; see the notes after them.", "structure": {"cell": {"a": 7.649, "b": 9.5, "c": 9.763, "alpha": 74.69, "beta": 74.93, "gamma": 71.76}, "sites": [["Co", "2i", 0.0611, 0.3149, 0.2461], ["C", "2i", 0.0259, 0.7819, 0.3809], ["C", "2i", 0.062, 0.8157, 0.2249], ["C", "2i", 0.0888, 0.1239, 0.85], ["C", "2i", 0.1412, 0.4958, 0.8299], ["C", "2i", 0.1492, 0.5065, 0.6818], ["C", "2i", 0.1663, 0.1808, 0.5453], ["C", "2i", 0.1732, 0.654, 0.6071], ["C", "2i", 0.1775, 0.6301, 0.8465], ["C", "2i", 0.1848, 0.7112, 0.4499], ["C", "2i", 0.2058, 0.7242, 0.7091], ["C", "2i", 0.2288, 0.2057, 0.3864], ["C", "2i", 0.2423, 0.1047, 0.2939], ["C", "2i", 0.2484, 0.7876, 0.1456], ["C", "2i", 0.2705, 0.0921, 0.7763], ["C", "2i", 0.3078, 0.1195, 0.6246], ["C", "2i", 0.3053, 0.1736, 0.1503], ["C", "2i", 0.3065, 0.3275, 0.2988], ["C", "2i", 0.3418, 0.3129, 0.1534], ["C", "2i", 0.364, 0.6859, 0.3669], ["C", "2i", 0.3971, 0.7252, 0.2153], ["H", "2i", 0.0568, 0.1048, 0.9674], ["H", "2i", 0.1155, 0.4027, 0.9168], ["H", "2i", 0.1248, 0.4262, 0.6334], ["H", "2i", 0.1827, 0.6524, 0.948], ["H", "2i", 0.1991, 0.0009, 0.3293], ["H", "2i", 0.2306, 0.8349, 0.685], ["H", "2i", 0.2712, 0.8174, 0.0282], ["H", "2i", 0.3238, 0.1296, 0.0546], ["H", "2i", 0.3165, 0.4213, 0.3366], ["H", "2i", 0.3871, 0.045, 0.8328], ["H", "2i", 0.3911, 0.3915, 0.0601], ["H", "2i", 0.4523, 0.0939, 0.5671], ["H", "2i", 0.4825, 0.6325, 0.421], ["H", "2i", 0.4597, 0.2967, 0.8443]], "relaxed_in": "r²SCAN+rVV10", "starting_structure": "a measured one from the Crystallography Open Database"}, "values": {"refractive_index_at_long_wavelengths": 1.94, "electronic_permittivity": 3.77, "refractive_index_at_589_nm": 1.87, "refractive_index_at_589_nm_by_polarisation": {"at 8° from b": 1.63, "perpendicular to the ab plane": 1.87, "at 26° from a": 2.1}, "birefringence_at_long_wavelengths": 0.372, "birefringence_at_589_nm": 0.464, "abbe_number": null, "onset_of_direct_absorption_at_1_per_μm_eV": 1.83, "onset_above_band_gap_eV": 0.01, "onset_of_direct_absorption_at_10_per_μm_eV": 4.38, "direct_absorption_at_589_nm_per_μm": 4.1, "efficiency_of_an_ideal_solar_cell_0.5_μm_thick_by_direct_absorption_percent": 15.4}, "ground_state": {"method": "r²SCAN+rVV10", "program": "dft", "energy_above_hull_meV_per_atom": 202, "magnetic_order": "antiferromagnetic"}, "notes_on_the_results": {"notes": ["Every transition is moved up by 1.11 eV, which makes the least direct gap 1.83 eV, as in HSE06. That is also its band gap.", "The transition across r²SCAN+rVV10's least direct gap is weak: its Kane energy 2|p|²/m is 0.02 eV, as a mean over polarisations. That is summed over the 2 transitions within about 0.03 eV of the lowest. The first transition at that point whose mean Kane energy is 1 eV or more lies 2.60 eV higher.", "The polarisations' onsets lie close together: their spread, from where one reaches 1 per μm to where all do, is 0.04 eV.", "Up to 9 eV, the mean ε₂, smoothed by 0.1 eV, has 6 peaks, of which the lowest in energy and the most prominent are 1.0 at 2.0 eV, 3.5 at 4.6 eV, 5.4 at 5.5 eV and 4.8 at 8.0 eV.", "Light of 589 nm lies above the direct gap, so the index there is the real part of a complex one, which we haven't tested and which can change fast with the wavelength. The mean index doesn't rise from 656 nm to 486, where it is 2.21 and 1.98, so it has no Abbe number.", "Sunlight (AM1.5G) offers 18.9 mA/cm² above the band gap of 1.83 eV, of which a film 500 nm thick on a mirror, with no reflection at its front, absorbs 11.1. With only the radiative loss of a perfect absorber with that gap, a film's efficiency would be 15.4%. That is as uncertain as the absorption near the edge.", "The shift exceeds the gap that it corrects, so the strength of the absorption near the edge is uncertain. Where that absorption is strong, the index is uncertain too, even at long wavelengths. In a magnet one shift for all transitions is crude, and those within an ion's own shell, which colour many such crystals, are missing."]}, "run_times": {"this_property": ["HSE06 single point with band energies (140 atoms, 4 k-points, bands at 9 k-points, spin-polarised): 4.0 min on 32 vCPUs (Intel Xeon).", "r²SCAN+rVV10 single point with independent-particle optics (140 atoms, 40 k-points, 562 bands, k·p interpolation between the k-points, spin-polarised): 10 min on 16 vCPUs (Intel Xeon).", "r²SCAN+rVV10 single point with independent-particle optics (140 atoms, 40 k-points, 1 k-point for the optics, 184 empty bands, spin-polarised): 8.7 min on 16 vCPUs (AMD EPYC).", "Together these used 7.2 vCPU-hours."]}}